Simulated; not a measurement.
{"formula": "LiTlPbCl6", "space_group": "P-31c", "property": "orbital make-up of the electronic states", "method": {"name": "r²SCAN+rVV10, with Löwdin's projections of the states", "program": "our DFT code", "known_error": "In our tests on 61 crystals, our DFT code and VASP agreed within 0.05 eV on a centre and 1 point on a share nine times in ten, but another choice of orbitals often changes a share by 10 to 60% of itself, and typically moves a centre by 0.1 eV, or by 0.3 for an early metal's d and 0.7 for a metal's p."}, "notes": ["Our DFT code projects the states on free atoms' orbitals, made orthogonal by Löwdin's method, and our own script averages over energy, so counts and shares are approximate.", "A shell's centre is the mean energy of the middle 80% of its filled states, over all its element's atoms, and its marks are the means around their 10% and 90% points. Its count includes its share of the bonds, so a formally empty shell has one too.", "Energies are from the valence-band top, and states are counted down to −17 eV. A shell may have gaps between its marks, so its centre is a mean and needn't be a level. Weight in a distant band can pull a mark far out, and the centre too.", "The shares of the highest filled and the lowest empty state are means over any states that are degenerate with them. Those within 0.3 eV can differ, since a flatter band nearby can outweigh that state.", "The rest of the states lies in shells that aren't named, such as most elements' outer s, or in no orbital, as between the atoms. Most metals' empty p shells aren't projected on, so their neighbours' counts and shares take in part of that weight.", "These states are calculated without spin–orbit coupling, which would split Pb 6p and Tl 6p.", "The remaining notes are on the crystal's structure and ground state.", "The gap of a halide in r²SCAN+rVV10 is typically 25 to 35% too narrow, by our tests."], "structure": {"cell": {"a": 6.596, "c": 12.407}, "sites": [["Li", "2c", "1/3", "2/3", 0.25], ["Tl", "2d", "2/3", "1/3", 0.25], ["Pb", "2b", 0, 0, 0], ["Cl", "12i", 0.0066, 0.3644, 0.1317]], "relaxed_in": "r²SCAN+rVV10", "starting_structure": "a calculated one from the Alexandria database"}, "values": {"filled_shells": {"Tl 6s": {"electrons_per_atom": 1.0, "centre_eV": -6.13, "lower_mark_eV": -12.9, "upper_mark_eV": -5.0}, "Tl 6p": {"electrons_per_atom": 1.3, "centre_eV": null, "lower_mark_eV": null, "upper_mark_eV": -2.2}, "Pb 6s": {"electrons_per_atom": 2.0, "centre_eV": -5.86, "lower_mark_eV": -7.5, "upper_mark_eV": -0.4}, "Pb 6p": {"electrons_per_atom": 1.2, "centre_eV": null, "lower_mark_eV": null, "upper_mark_eV": -1.7}, "Cl 3p": {"electrons_per_atom": 5.5, "centre_eV": -1.73, "lower_mark_eV": -3.6, "upper_mark_eV": -0.7}}, "shares_within_0.3_eV_of_the_valence_band_top_percent": {"Cl 3p": 80, "Pb 6s": 17, "Tl 6p": 1, "the rest": 2}, "shares_within_0.3_eV_of_the_conduction_band_bottom_percent": {"Cl 3p": 45, "Tl 6s": 42, "Pb 6p": 6, "the rest": 6}, "shares_of_the_highest_filled_state_percent": {"Cl 3p": 79, "Pb 6s": 19, "the rest": 1}, "shares_of_the_lowest_empty_state_percent": {"Cl 3p": 42, "Tl 6s": 40, "Pb 6p": 12, "the rest": 6}}, "ground_state": {"method": "r²SCAN+rVV10", "program": "our DFT code", "energy_above_hull_meV_per_atom": 20, "magnetic_order": "none"}, "notes_on_the_results": {"notes": ["Part of Tl 6p lies far down, among the s bands, which pull its lower mark down to −14.3 eV, and can pull its centre too, which comes out at −7.10 eV, so neither is given as a value.", "Part of Pb 6p lies far down, among the s bands, which pull its lower mark down to −14.2 eV, and can pull its centre too, which comes out at −4.23 eV, so neither is given as a value."]}, "run_times": {"this_property": ["Our DFT code, r²SCAN+rVV10 single point with density of states (18 atoms, 75 k-points, 500-point k-mesh for the density of states): 12 s on 16 vCPUs (AMD EPYC)."]}}